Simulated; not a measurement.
{"formula": "EuY2Se4", "space_group": "Pnma", "property": "relaxed structure and formation energy", "method": {"name": "r²SCAN+rVV10", "program": "dft"}, "notes": ["A learned potential took the relaxation's first steps, and DFT finished it. No distortion of lower symmetry was looked for, except any that an order of spins or orbitals brings, so the crystal may be unstable against one.", "The hull is built from a list of measured and predicted phases of these elements, in the same method. Most of those were relaxed by a learned potential and then loosely by DFT, which in a few left the potential's cell as it was.", "In our tests the cohesive energies of 22 transition metals missed by 0.4 eV per atom on average, and a compound carries its elements' errors in proportion.", "A label such as Y1 counts that element's sites, in the structure's order.", "r²SCAN can make the volume of a compound of divalent Eu 5% too small.", "r²SCAN+rVV10 can choose the wrong magnetic order, or give one to a crystal that really has none."], "caution": "Some of these results are doubtful; see the notes after them.", "structure": {"cell": {"a": 12.409, "b": 4.105, "c": 14.817}, "sites": [["Eu", "4c", 0.2419, 0.25, 0.1645], ["Y", "4c", 0.0656, 0.25, 0.3893], ["Y", "4c", 0.0832, 0.25, 0.9021], ["Se", "4c", 0.091, 0.25, 0.5793], ["Se", "4c", 0.2933, 0.25, 0.8223], ["Se", "4c", 0.3668, 0.25, 0.5312], ["Se", "4c", 0.475, 0.25, 0.2845]], "relaxed_in": "r²SCAN+rVV10", "before_relaxation": {"source": "a calculated one from the Materials Project", "space_group": "Pnma", "cell": {"a": 12.49, "b": 4.124, "c": 14.899}, "sites": [["Eu", "4c", 0.2423, 0.25, 0.1639], ["Y", "4c", 0.0658, 0.25, 0.3889], ["Y", "4c", 0.0823, 0.25, 0.9017], ["Se", "4c", 0.0898, 0.25, 0.5786], ["Se", "4c", 0.2927, 0.25, 0.8229], ["Se", "4c", 0.3674, 0.25, 0.5301], ["Se", "4c", 0.4758, 0.25, 0.2847]]}}, "values": {"formation_energy_eV_per_atom": -2.262, "energy_above_hull_meV_per_atom": 0, "cohesive_energy_eV_per_atom": 5.39, "band_gap_eV": 0.21, "gap_is_direct": true, "least_direct_gap_eV": 0.21, "density_g_per_cm3": 5.68, "volume_Å3_per_atom": 26.95, "magnetic_order": "antiferromagnetic", "kind_of_order_is_decided_in_this_method": false, "net_moment_μB_per_formula_unit": 0.0, "dimensions_of_bonding": 3, "is_polar": false, "nearest_neighbours_Å": {"Y–Se": 2.79, "Eu–Se": 3.14}, "neighbours": {"Eu": "8 Se at 3.14 to 3.40 Å", "Y1 and Y2": "6 Se at 2.79 to 2.88 Å [YSe₆ octahedron, angles 83 to 106°]", "Se1, Se2 and Se3": "3 Y at 2.83 to 2.88 Å and 2 Eu at 3.14 to 3.18 Å", "Se4": "3 Y (2 at 2.79 and 1 at 2.81 Å) and 2 Eu at 3.39 and 3.40 Å"}, "shortest_distances_of_other_pairs_Å": {"Eu–Y": 3.99}, "lowest_mixture_of_other_formulas": [{"formula": "Y2Se3", "space_group": "Fddd", "share_of_atoms": 0.714, "formation_energy_eV_per_atom": -2.192, "structure_is_from": "the Materials Project"}, {"formula": "EuSe", "space_group": "Fm-3m", "share_of_atoms": 0.286, "formation_energy_eV_per_atom": -2.353, "structure_is_from": "the Materials Project"}], "energy_above_that_mixture_meV_per_atom": -24}, "notes_on_the_results": {"notes": ["The lowest orders that were compared lie within 1 meV per magnetic atom of each other, so in this method the crystal would order only below about 10 K, if at all, unless other pairs of spins couple more strongly.", "Through its 8 Se, Eu shares faces with 2 Eu and 2 Y, edges with 5 Y, and corners with 2 Eu and 8 Y. Through its 6 Se, Y1 shares faces with 2 Eu, edges with 4 Y, and corners with 6 Eu and 4 Y (Y–Se–Y 114 to 133°). Through its 6 Se, Y2 shares edges with 5 Eu and 4 Y, and corners with 2 Eu and 4 Y (Y–Se–Y 114 to 133°).", "The formation energy is relative to distorted bcc Eu (antiferromagnetic in r²SCAN+rVV10), hcp Y (ferromagnetic in r²SCAN+rVV10, unlike the real metal; the moments lower that metal by about 40 meV per Y atom) and trigonal Se.", "Learned potentials relaxed some other structures of this formula and put them higher, and DFT didn't calculate them, so one may still be lower. The nearest is in space group I-42d, and is estimated to lie about 45 meV per atom higher.", "The relaxed crystal is itself among the listed phases, one from the Materials Project, and the Materials Project or the COD lists a sample in its space group.", "The magnetic order is undecided, since the lowest states are too close to rank with confidence.", "The band gap is direct, at Γ. r²SCAN puts europium's filled 4f states too high, so the real gap may be much wider than r²SCAN's."], "on_the_method": {"known_error": "On compounds with a large volume per atom in our tests, it missed measured formation enthalpies by 0.06 eV per atom and volumes by 1.7% on average. Its competing phases and elements may have used any of our builds. Put on one zero, their energies agreed within 0.13 meV per atom in nine of ten, but about one magnetic run in fifty ended in another state."}}, "run_times": {"relaxation_and_ground_state": ["The learned potential PET-OMat, first guess at the structure, which DFT may not use (28 atoms): 7 s on 4 vCPUs (AMD EPYC).", "r²SCAN+rVV10 single point, 17 runs (spin-polarised): from 18 s (28 atoms, 24 k-points, light settings) to 65 s (56 atoms, 12 k-points, light settings) on 16 vCPUs (AMD EPYC), summing to 11 min.", "r²SCAN+rVV10 relaxation (28 atoms, 24 k-points, spin-polarised, 5 steps): 43 s on 16 vCPUs (AMD EPYC).", "r²SCAN+rVV10 single point with band energies, 2 runs (28 atoms, 60 k-points, spin-polarised): 48 s (bands at 14 k-points) and 2.3 min (bands at 70 k-points) on 16 vCPUs (AMD EPYC).", "Together these used 3.9 vCPU-hours."]}}